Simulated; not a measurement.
{"formula": "LiHSeO3", "space_group": "P2_12_12_1", "property": "infrared spectrum", "method": {"name": "r²SCAN, from the harmonic vibrations at Γ and the Born charges", "program": "dft", "known_error": "In our tests of r²SCAN on 200 measured infrared and Raman lines of 41 crystals, half of the frequencies were within 1.6% and nine in ten within 7%, soft ones worst, but no intensity was compared with a measurement."}, "notes": ["By symmetry, the optical modes are 18A, seen in Raman spectra alone; and 17B1 + 17B2 + 17B3, seen in both Raman and infrared spectra.", "Only a few kinds of bond are examined in naming a mode's motion, so it may also stretch others.", "The lines are at their harmonic, transverse frequencies. Stability away from Γ wasn't calculated. Intensities are areas, averaged over directions and for a mole of the formula as it's written. A relative one has the largest as 100, and is null where symmetry forbids the line. Brackets give the direction of the field that is absorbed. Only the main shares of the kinetic energy are given.", "Harmonic stretches of bonds to H lie several per cent above the real ones.", "The remaining notes are on the crystal's structure and ground state.", "The gap in r²SCAN is typically 20 to 30% too narrow, by our tests."], "structure": {"cell": {"a": 5.058, "b": 5.223, "c": 11.191}, "sites": [["Li", "4a", 0.0067, 0.0666, 0.1671], ["H", "4a", 0.0174, 0.0626, 0.5803], ["Se", "4a", 0.1182, 0.4845, 0.6027], ["O", "4a", 0.1424, 0.4135, 0.1929], ["O", "4a", 0.1808, 0.1437, 0.6155], ["O", "4a", 0.2366, 0.5422, 0.4658]], "relaxed_in": "r²SCAN", "starting_structure": "a calculated one from the Materials Project"}, "values": {"infrared_active_lines": 51, "strongest_line_cm-1": 2864, "its_intensity_km_per_mol": 1610, "total_intensity_km_per_mol": 5092, "highest_polar_longitudinal_frequency_cm-1": 2966, "lines": [{"frequency_cm-1": 54, "symmetry": "A", "relative_intensity": null, "raman_active": true, "kinetic_energy": "Se 56%, O 41%", "motion": "shifts HSeO₃ groups"}, {"frequency_cm-1": 57, "symmetry": "B1 (∥ c)", "relative_intensity": 0, "raman_active": true, "kinetic_energy": "Se 61%, O 35%", "motion": "shifts HSeO₃ groups"}, {"frequency_cm-1": 60, "symmetry": "A", "relative_intensity": null, "raman_active": true, "kinetic_energy": "O 50%, Se 41%"}, {"frequency_cm-1": 68, "symmetry": "B1 (∥ c)", "relative_intensity": 0, "raman_active": true, "kinetic_energy": "O 53%, Se 41%"}, {"frequency_cm-1": 75, "symmetry": "B3 (∥ a)", "relative_intensity": 0, "raman_active": true, "kinetic_energy": "O 63%, Se 35%"}, {"frequency_cm-1": 75, "symmetry": "B2 (∥ b)", "relative_intensity": 0, "raman_active": true, "kinetic_energy": "O 51%, Se 47%", "motion": "shifts HSeO₃ groups"}, {"frequency_cm-1": 84, "symmetry": "A", "relative_intensity": null, "raman_active": true, "kinetic_energy": "O 71%, Se 29%", "motion": "turns HSeO₃ groups"}, {"frequency_cm-1": 100, "symmetry": "B3 (∥ a)", "relative_intensity": 0, "raman_active": true, "kinetic_energy": "Se 71%, O 27%", "motion": "shifts HSeO₃ groups"}, {"frequency_cm-1": 101, "symmetry": "A", "relative_intensity": null, "raman_active": true, "kinetic_energy": "Se 61%, O 34%", "motion": "shifts HSeO₃ groups"}, {"frequency_cm-1": 109, "symmetry": "B2 (∥ b)", "relative_intensity": 0, "raman_active": true, "kinetic_energy": "O 72%, Se 22%", "motion": "turns HSeO₃ groups"}, {"frequency_cm-1": 117, "symmetry": "B2 (∥ b)", "relative_intensity": 0, "raman_active": true, "kinetic_energy": "Se 50%, O 47%", "motion": "turns HSeO₃ groups"}, {"frequency_cm-1": 123, "symmetry": "B1 (∥ c)", "relative_intensity": 0, "raman_active": true, "kinetic_energy": "O 79%, Se 18%", "motion": "turns HSeO₃ groups"}, {"frequency_cm-1": 132, "symmetry": "A", "relative_intensity": null, "raman_active": true, "kinetic_energy": "O 81%", "motion": "turns HSeO₃ groups"}, {"frequency_cm-1": 146, "symmetry": "B3 (∥ a)", "relative_intensity": 0, "raman_active": true, "kinetic_energy": "O 57%, Se 40%", "motion": "turns HSeO₃ groups"}, {"frequency_cm-1": 150, "symmetry": "B1 (∥ c)", "relative_intensity": 0, "raman_active": true, "kinetic_energy": "O 79%", "motion": "turns HSeO₃ groups"}, {"frequency_cm-1": 156, "symmetry": "B2 (∥ b)", "relative_intensity": 0, "raman_active": true, "kinetic_energy": "O 82%", "motion": "turns HSeO₃ groups"}, {"frequency_cm-1": 164, "symmetry": "B3 (∥ a)", "relative_intensity": 0, "raman_active": true, "kinetic_energy": "O 93%", "motion": "turns HSeO₃ groups"}, {"frequency_cm-1": 239, "symmetry": "B2 (∥ b)", "relative_intensity": 0, "raman_active": true, "kinetic_energy": "O 65%, Se 31%"}, {"frequency_cm-1": 250, "symmetry": "B1 (∥ c)", "relative_intensity": 0, "raman_active": true, "kinetic_energy": "O 73%, Se 19%", "motion": "turns HSeO₃ groups"}, {"frequency_cm-1": 261, "symmetry": "A", "relative_intensity": null, "raman_active": true, "kinetic_energy": "O 65%, Li 23%"}, {"frequency_cm-1": 290, "symmetry": "B2 (∥ b)", "relative_intensity": 3, "raman_active": true, "kinetic_energy": "Li 50%, O 46%"}, {"frequency_cm-1": 293, "symmetry": "B3 (∥ a)", "relative_intensity": 0, "raman_active": true, "kinetic_energy": "O 86%", "motion": "turns HSeO₃ groups"}, {"frequency_cm-1": 296, "symmetry": "A", "relative_intensity": null, "raman_active": true, "kinetic_energy": "O 65%, Li 26%"}, {"frequency_cm-1": 310, "symmetry": "B1 (∥ c)", "relative_intensity": 1, "raman_active": true, "kinetic_energy": "O 85%", "motion": "bends HSeO₃ groups"}, {"frequency_cm-1": 314, "symmetry": "B3 (∥ a)", "relative_intensity": 2, "raman_active": true, "kinetic_energy": "O 77%", "motion": "bends HSeO₃ groups"}, {"frequency_cm-1": 317, "symmetry": "B2 (∥ b)", "relative_intensity": 0, "raman_active": true, "kinetic_energy": "O 64%, Li 19%, Se 16%", "motion": "bends HSeO₃ groups"}, {"frequency_cm-1": 343, "symmetry": "A", "relative_intensity": null, "raman_active": true, "kinetic_energy": "O 62%, Li 27%", "motion": "bends HSeO₃ groups"}, {"frequency_cm-1": 347, "symmetry": "B3 (∥ a)", "relative_intensity": 1, "raman_active": true, "kinetic_energy": "O 59%, Li 35%"}, {"frequency_cm-1": 361, "symmetry": "B1 (∥ c)", "relative_intensity": 0, "raman_active": true, "kinetic_energy": "Li 56%, O 34%"}, {"frequency_cm-1": 361, "symmetry": "A", "relative_intensity": null, "raman_active": true, "kinetic_energy": "O 47%, Li 42%"}, {"frequency_cm-1": 368, "symmetry": "B3 (∥ a)", "relative_intensity": 0, "raman_active": true, "kinetic_energy": "Li 50%, O 37%"}, {"frequency_cm-1": 412, "symmetry": "B2 (∥ b)", "relative_intensity": 2, "raman_active": true, "kinetic_energy": "Li 59%, O 39%"}, {"frequency_cm-1": 413, "symmetry": "B1 (∥ c)", "relative_intensity": 0, "raman_active": true, "kinetic_energy": "Li 60%, O 35%"}, {"frequency_cm-1": 420, "symmetry": "B3 (∥ a)", "relative_intensity": 0, "raman_active": true, "kinetic_energy": "Li 44%, O 44%"}, {"frequency_cm-1": 423, "symmetry": "B1 (∥ c)", "relative_intensity": 5, "raman_active": true, "kinetic_energy": "O 54%, Li 39%"}, {"frequency_cm-1": 430, "symmetry": "A", "relative_intensity": null, "raman_active": true, "kinetic_energy": "O 58%, Li 29%", "motion": "bends HSeO₃ groups"}, {"frequency_cm-1": 435, "symmetry": "B2 (∥ b)", "relative_intensity": 2, "raman_active": true, "kinetic_energy": "O 48%, Li 45%"}, {"frequency_cm-1": 464, "symmetry": "B3 (∥ a)", "relative_intensity": 12, "raman_active": true, "kinetic_energy": "Li 74%, O 23%"}, {"frequency_cm-1": 465, "symmetry": "B2 (∥ b)", "relative_intensity": 10, "raman_active": true, "kinetic_energy": "Li 52%, O 43%"}, {"frequency_cm-1": 473, "symmetry": "A", "relative_intensity": null, "raman_active": true, "kinetic_energy": "Li 77%, O 19%"}, {"frequency_cm-1": 476, "symmetry": "B1 (∥ c)", "relative_intensity": 4, "raman_active": true, "kinetic_energy": "Li 49%, O 44%"}, {"frequency_cm-1": 488, "symmetry": "A", "relative_intensity": null, "raman_active": true, "kinetic_energy": "Li 55%, O 42%"}, {"frequency_cm-1": 498, "symmetry": "B2 (∥ b)", "relative_intensity": 0, "raman_active": true, "kinetic_energy": "Li 49%, O 44%"}, {"frequency_cm-1": 500, "symmetry": "B1 (∥ c)", "relative_intensity": 6, "raman_active": true, "kinetic_energy": "Li 63%, O 30%"}, {"frequency_cm-1": 539, "symmetry": "B3 (∥ a)", "relative_intensity": 1, "raman_active": true, "kinetic_energy": "Li 60%, O 34%"}, {"frequency_cm-1": 573, "symmetry": "A", "relative_intensity": null, "raman_active": true, "kinetic_energy": "O 81%, Se 16%", "motion": "stretches Se–O"}, {"frequency_cm-1": 579, "symmetry": "B3 (∥ a)", "relative_intensity": 0, "raman_active": true, "kinetic_energy": "O 79%, Se 18%", "motion": "stretches Se–O"}, {"frequency_cm-1": 586, "symmetry": "B2 (∥ b)", "relative_intensity": 16, "raman_active": true, "kinetic_energy": "O 80%, Se 16%", "motion": "stretches Se–O"}, {"frequency_cm-1": 599, "symmetry": "B1 (∥ c)", "relative_intensity": 0, "raman_active": true, "kinetic_energy": "O 80%, Se 17%", "motion": "stretches Se–O"}, {"frequency_cm-1": 788, "symmetry": "A", "relative_intensity": null, "raman_active": true, "kinetic_energy": "O 81%, Se 19%", "motion": "stretches Se–O antisymmetrically"}, {"frequency_cm-1": 789, "symmetry": "B1 (∥ c)", "relative_intensity": 24, "raman_active": true, "kinetic_energy": "O 72%, Se 19%", "motion": "stretches Se–O antisymmetrically"}, {"frequency_cm-1": 800, "symmetry": "B3 (∥ a)", "relative_intensity": 4, "raman_active": true, "kinetic_energy": "O 80%, Se 17%", "motion": "stretches Se–O"}, {"frequency_cm-1": 818, "symmetry": "B2 (∥ b)", "relative_intensity": 0, "raman_active": true, "kinetic_energy": "H 54%, O 36%"}, {"frequency_cm-1": 851, "symmetry": "A", "relative_intensity": null, "raman_active": true, "kinetic_energy": "H 62%, O 32%", "motion": "bends HSeO₃ groups"}, {"frequency_cm-1": 855, "symmetry": "B1 (∥ c)", "relative_intensity": 7, "raman_active": true, "kinetic_energy": "O 57%, H 34%", "motion": "stretches Se–O"}, {"frequency_cm-1": 856, "symmetry": "B3 (∥ a)", "relative_intensity": 7, "raman_active": true, "kinetic_energy": "H 61%, O 32%", "motion": "bends HSeO₃ groups"}, {"frequency_cm-1": 865, "symmetry": "B2 (∥ b)", "relative_intensity": 3, "raman_active": true, "kinetic_energy": "O 87%", "motion": "stretches Se–O"}, {"frequency_cm-1": 871, "symmetry": "A", "relative_intensity": null, "raman_active": true, "kinetic_energy": "O 60%, H 32%", "motion": "stretches Se–O"}, {"frequency_cm-1": 884, "symmetry": "B1 (∥ c)", "relative_intensity": 7, "raman_active": true, "kinetic_energy": "H 52%, O 44%"}, {"frequency_cm-1": 885, "symmetry": "B3 (∥ a)", "relative_intensity": 2, "raman_active": true, "kinetic_energy": "O 60%, H 30%", "motion": "stretches Se–O"}, {"frequency_cm-1": 926, "symmetry": "B2 (∥ b)", "relative_intensity": 0, "raman_active": true, "kinetic_energy": "O 49%, H 41%", "motion": "stretches Se–O antisymmetrically"}, {"frequency_cm-1": 1346, "symmetry": "A", "relative_intensity": null, "raman_active": true, "kinetic_energy": "H 94%", "motion": "bends HSeO₃ groups"}, {"frequency_cm-1": 1347, "symmetry": "B2 (∥ b)", "relative_intensity": 6, "raman_active": true, "kinetic_energy": "H 95%", "motion": "bends HSeO₃ groups"}, {"frequency_cm-1": 1347, "symmetry": "B3 (∥ a)", "relative_intensity": 2, "raman_active": true, "kinetic_energy": "H 94%", "motion": "bends HSeO₃ groups"}, {"frequency_cm-1": 1348, "symmetry": "B1 (∥ c)", "relative_intensity": 0, "raman_active": true, "kinetic_energy": "H 95%", "motion": "bends HSeO₃ groups"}, {"frequency_cm-1": 2862, "symmetry": "A", "relative_intensity": null, "raman_active": true, "kinetic_energy": "H 93%", "motion": "stretches O–H"}, {"frequency_cm-1": 2864, "symmetry": "B3 (∥ a)", "relative_intensity": 100, "raman_active": true, "kinetic_energy": "H 93%", "motion": "stretches O–H"}, {"frequency_cm-1": 2911, "symmetry": "B1 (∥ c)", "relative_intensity": 37, "raman_active": true, "kinetic_energy": "H 93%", "motion": "stretches O–H"}, {"frequency_cm-1": 2936, "symmetry": "B2 (∥ b)", "relative_intensity": 44, "raman_active": true, "kinetic_energy": "H 93%", "motion": "stretches O–H"}]}, "ground_state": {"method": "r²SCAN", "program": "dft", "energy_above_hull_meV_per_atom": 0, "magnetic_order": "none"}, "notes_on_the_results": {"notes": ["The Born charges, as means over directions and each element's atoms, are 1.11 for Li, 0.76 for H, 2.35 for Se and −1.41 for O. A line's dipole needn't follow from the mean Born charges, since their principal values run from 0.27 to 1.71 for H, from 1.52 to 2.81 for Se and from −2.28 to −0.78 for O."]}, "run_times": {"this_property": ["r²SCAN DFPT Γ-point phonons, permittivity and Born charges with their ground state (24 atoms, 32 k-points, further k-points of its own for the field's response): 65 s on 16 vCPUs (Intel Xeon)."]}}